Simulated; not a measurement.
{"formula": "TaRu2Pd", "space_group": "P4/mmm", "property": "Mössbauer parameters", "of": {"nucleus": "99Ru"}, "method": {"name": "r²SCAN", "program": "dft", "known_error": "In our tests its isomer shifts missed 11 measured ones by 0.06 mm/s on average, of a range of 1.9."}, "notes": ["The parameters are for atoms at rest. Velocities are for the γ ray of 89.4 keV. The coupling is eQVzz, for the excited level's tabulated quadrupole moment Q of +231 mb (Stone, IAEA, INDC(NDS)-0833, 2021).", "The isomer shift is against Ru metal, from the density at the nucleus by a straight line that is fitted to the measured shifts of 11 sites. Four of those are complex ions, which we calculated in salts of our own choice. We haven't compared this nucleus's calculated couplings with measured ones.", "Spin–orbit coupling is left out, which can move the gradients at and beside Ta. In our tests it moved some heavy elements' by next to nothing, and Bi's in Bi₂Se₃ by over half."], "values": {"sites": {"Ru": {"isomer_shift_mm_per_s": -0.06, "quadrupole_coupling_mm_per_s": -0.08, "Vzz_1e21_V_per_m2": -1.08, "asymmetry": 0.73, "Vzz_axis": "at right angles to c"}}}, "structure": {"cell": {"a": 3.916, "c": 3.819}, "sites": [["Ta", "1a", 0, 0, 0], ["Ru", "2e", 0, 0.5, 0.5], ["Pd", "1c", 0.5, 0.5, 0]], "relaxed_in": "r²SCAN", "starting_structure": "a calculated one from the Alexandria database"}, "ground_state": {"method": "r²SCAN", "program": "dft", "energy_above_hull_meV_per_atom": 51, "magnetic_order": "none"}, "notes_on_the_results": {"notes": ["By Löwdin's projections, Ru's d orbitals hold 7.31 electrons, and dxy + dx²−y² − (dxz + dyz)/2 − dz² is +0.08, with z along the axis of Vzz. These counts move charge from anions to cations, so they compare only between sites with like neighbours, and to about 0.03 electron. A positive imbalance makes Vzz more positive, but uneven p orbitals, which aren't counted, often outweigh it."]}, "run_times": {"this_property": ["r²SCAN single point with electric field gradients (4 atoms, 16,800 k-points): 16 s on 16 vCPUs (AMD EPYC).", "r²SCAN single point with electric field gradients (4 atoms, 6,750 k-points): 24 s on 4 vCPUs (AMD EPYC).", "r²SCAN single point (4 atoms, 3,456 k-points): 20 s on 4 vCPUs (AMD EPYC).", "Together these used 7.2 vCPU-minutes."]}}